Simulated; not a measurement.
{"material": "amorphous SiO₂/largely crystalline HfO₂ with an oxide layer of 50% Ca and 50% Sc", "family": "dipole layers between amorphous silica and largely crystalline hafnia", "design": {"dopant": "Sc", "codopant": "Ca", "share": 50}, "added_cations_1e14_per_cm2": {"Ca": 3.63, "Sc": 3.63}, "method": "Learned potentials made this structure. NEP89 quenched the two films, and PET-MAD relaxed them, and then, with every mass set to 25 u, melted the middle of the stack at 5000 K, held it at 3200 K for 4.5 ps, cooled it to 1400 K in 9 ps and then to 100 K, and relaxed it. r²SCAN at 500 eV (PAW, Γ point, dipole correction) then relaxed it for up to 12 steps, towards 0.12 eV/Å. Atoms tagged 0 stayed where the potentials put them, and those tagged 2 moved as one body. The undoped stacks' and crystalline oxides' values were calculated beforehand in the DFT code, with the same PAW files. A threshold shift is the vacuum step of a blank, which is the same stack with a layer of HfO₂, less this stack's.", "check_against_measurements": "This method missed its check: for six elements, differences between mean shifts were 0.32 V off, where 0.25 was allowed and predicting no change gives 0.44. That supports a large change's direction, and not its size. The other quantities are unchecked. No measured shift was compared for Ca. Measured with Sc alone, in other stacks: −0.05 V for a whole film of its oxide, with fixed charge taken out (Adachi et al., ECS Transactions 11(4), 157, 2007).", "limits": "There is no silicon channel, gate metal or fixed charge, and the layer was put at the interface by hand. The potentials have no explicit long-range electrostatics. PET-MAD's energies favour large dipoles more than r²SCAN's do, so it probably exaggerates differences between layers. The slab's free faces can set its gap. The melt's height is fixed by an assumed volume for each oxide, which the added thickness mostly repeats.", "note": "This is one small glass. Its step scatters from glass to glass by 0.6 to 1.2 V, depending on the layer, so only the mean of many is a prediction. A state's shares are as the DFT code divides it among the atoms, and another division would give other shares.", "zero_of_the_shifts": "The blank only adds HfO₂ to HfO₂, which should shift nothing, yet its vacuum step lies 0.26 ± 0.05 V from that of the stack with no layer, for an unknown cause. So the zero of these shifts is unsure by about that much, and those from the blank were mostly more negative than the measured ones.", "threshold_shift_of_all_cells_V": {"mean": -0.496, "standard_error": 0.076, "cells": 128, "mean_from_the_stack_with_no_layer": -0.231}, "r2SCAN": {"vacuum_step_hafnia_less_silica_eV": -0.738, "slab_gap_eV": 4.273, "highest_filled_state_shares": {"O": 0.94, "Si": 0.01, "Hf": 0.0, "Ca": 0.03, "Sc": 0.02}, "lowest_empty_state_shares": {"O": 0.39, "Si": 0.01, "Hf": 0.43, "Ca": 0.01, "Sc": 0.17}, "threshold_shift_V": -0.88, "largest_force_left_eV_per_angstrom": 0.103, "dopants": {"Ca": {"effective_coordination_number": 4.02, "oxygen_bond_angstrom": 2.315, "share_of_its_oxygens_on_Si": 0.56, "share_of_its_oxygens_on_Hf": 0.62}, "Sc": {"effective_coordination_number": 5.0, "oxygen_bond_angstrom": 2.063, "share_of_its_oxygens_on_Si": 0.5, "share_of_its_oxygens_on_Hf": 0.55}}, "Si_O_Si_bridges": 40, "oxygens_on_one_Si": 16, "O_O_bonds": 0}, "structure_from_the_learned_potentials": {"cell_angstrom": [10.5, 10.5, 29.0], "elements": "O O O O O O Si Si O Si Si O Si Si O O O Si O O O O O Si O Si O O O O O O Si O O Si Si Si O Si O O O O Si O O O Si O O Si Si Si O Si O O O Si O Si O O O Si O O O Si O O O Hf O Hf O O Hf O O O O O Hf Hf O O O O O O Hf O Hf O O O O Hf O O O O O O Hf Hf Hf Hf O O Hf O O O Hf Hf O O O Hf O O O Hf Hf Hf O Hf O O O Hf Hf O O Hf O O O O O Hf Ca O O Ca Ca Sc O Sc O Ca Sc O Sc O O O O O", "tags": "010010110101110000001111100001100101110110010101000011100010001111111111211221122212122212112112111122211112121122222122212122222121121112112111111111111111111111", "positions_angstrom": [[6.141, 8.973, 7.524], [10.418, 2.813, 11.896], [9.391, 1.949, 9.284], [10.166, 5.298, 6.478], [0.748, 7.67, 10.094], [6.963, 2.756, 8.636], [8.33, 3.201, 9.407], [9.778, 10.076, 15.135], [1.742, 6.793, 5.706], [4.929, 8.651, 10.477], [8.683, 5.002, 7.084], [8.739, 0.752, 11.396], [8.894, 2.304, 12.053], [2.17, 0.033, 14.141], [5.403, 3.307, 6.678], [3.148, 7.397, 7.882], [1.824, 9.548, 8.207], [3.17, 6.574, 6.478], [3.683, 3.306, 8.656], [4.172, 9.455, 9.273], [6.576, 8.513, 10.447], [8.407, 2.435, 13.584], [8.893, 7.355, 11.313], [3.372, 3.51, 10.201], [4.39, 7.115, 10.407], [0.199, 6.823, 6.228], [8.494, 9.266, 6.8], [4.538, 7.1, 5.749], [6.724, 8.22, 5.228], [3.631, 2.207, 11.131], [2.084, 3.673, 12.895], [7.877, 6.436, 6.862], [0.592, 8.653, 8.794], [1.807, 3.886, 10.319], [10.077, 9.801, 9.277], [9.029, 0.43, 9.774], [0.016, 7.097, 11.456], [3.865, 6.433, 16.138], [7.638, 0.006, 9.038], [7.27, 7.351, 11.432], [2.323, 0.937, 12.81], [3.407, 5.007, 6.729], [8.854, 4.558, 8.657], [0.241, 5.452, 11.658], [5.357, 8.448, 6.167], [5.758, 10.113, 14.129], [4.016, 9.436, 6.509], [8.369, 9.882, 14.39], [8.147, 7.855, 6.018], [7.968, 3.675, 6.398], [6.979, 1.038, 6.691], [7.304, 10.127, 7.511], [3.105, 2.348, 12.705], [5.248, 5.769, 10.137], [4.109, 7.355, 17.537], [4.506, 4.257, 7.645], [0.11, 7.644, 7.63], [5.345, 5.358, 8.558], [6.635, 7.542, 12.889], [3.329, 9.028, 7.957], [9.567, 7.525, 5.25], [6.842, 2.643, 7.026], [8.007, 3.25, 11.015], [0.559, 10.085, 14.135], [4.572, 9.37, 11.862], [6.952, 10.204, 15.19], [4.37, 4.608, 10.846], [2.434, 1.12, 15.342], [6.728, 5.937, 10.749], [0.954, 4.027, 11.682], [0.682, 7.746, 12.729], [10.16, 8.895, 16.169], [10.321, 3.546, 23.77], [3.212, 9.107, 18.44], [6.855, 5.26, 20.104], [10.319, 10.237, 22.244], [5.069, 9.118, 21.957], [5.174, 5.117, 18.284], [5.006, 6.549, 19.656], [5.068, 6.396, 21.758], [5.07, 3.867, 21.948], [6.817, 3.547, 23.767], [1.7, 2.756, 18.026], [8.569, 9.122, 21.951], [5.052, 1.317, 19.562], [6.819, 4.985, 22.238], [10.322, 6.353, 23.709], [10.317, 1.103, 23.721], [5.005, 6.827, 15.08], [1.568, 9.117, 21.953], [8.574, 7.958, 18.106], [3.257, 5.24, 20.056], [1.568, 7.644, 23.341], [3.235, 10.481, 20.053], [3.37, 4.024, 18.398], [8.57, 3.872, 21.955], [8.619, 10.488, 18.201], [9.764, 0.99, 15.893], [6.971, 1.227, 15.776], [6.943, 9.315, 18.319], [5.077, 1.146, 21.76], [8.569, 6.399, 21.755], [3.316, 8.793, 23.772], [6.509, 7.806, 19.524], [1.498, 8.064, 18.116], [10.367, 10.494, 20.084], [8.464, 2.663, 15.699], [1.569, 2.398, 23.346], [6.882, 4.002, 18.352], [5.068, 7.646, 23.344], [3.332, 7.809, 19.938], [7.037, 3.96, 16.189], [10.321, 4.983, 22.238], [3.32, 6.35, 23.713], [1.574, 6.394, 21.755], [10.317, 8.794, 23.768], [3.319, 10.231, 22.243], [10.255, 9.123, 18.442], [6.818, 6.353, 23.712], [6.819, 8.795, 23.77], [8.57, 1.151, 21.76], [1.607, 1.39, 19.698], [1.571, 3.864, 21.951], [8.564, 2.673, 17.929], [3.32, 3.544, 23.768], [3.32, 4.983, 22.238], [8.568, 7.649, 23.34], [5.071, 2.399, 23.342], [3.322, 1.102, 23.713], [8.569, 1.389, 19.636], [1.565, 1.144, 21.763], [2.421, 6.779, 15.482], [6.792, 2.509, 19.752], [6.819, 10.237, 22.245], [10.289, 4.04, 18.364], [3.36, 2.512, 19.88], [8.601, 5.25, 18.078], [8.57, 2.399, 23.347], [5.005, 10.202, 18.186], [10.334, 2.529, 19.756], [6.824, 1.104, 23.72], [10.344, 5.228, 20.082], [6.851, 9.033, 16.301], [1.489, 6.62, 19.633], [8.389, 6.898, 16.061], [4.447, 2.399, 13.553], [4.962, 2.628, 17.916], [1.349, 4.848, 15.303], [5.079, 2.851, 15.645], [8.541, 6.6, 19.68], [1.494, 5.238, 18.095], [0.95, 7.808, 14.663], [10.232, 6.316, 15.073], [5.615, 0.828, 12.252], [1.06, 1.585, 16.582], [10.37, 3.424, 16.236], [4.92, 8.318, 13.701], [1.516, 0.119, 18.021], [6.831, 0.03, 20.067], [2.955, 9.155, 14.279], [3.622, 4.746, 16.341], [10.307, 7.763, 19.929]]}, "structure_after_r2SCAN": {"cell_angstrom": [10.5, 10.5, 29.0], "elements": "O O O O O O Si Si O Si Si O Si Si O O O Si O O O O O Si O Si O O O O O O Si O O Si Si Si O Si O O O O Si O O O Si O O Si Si Si O Si O O O Si O Si O O O Si O O O Si O O O Hf O Hf O O Hf O O O O O Hf Hf O O O O O O Hf O Hf O O O O Hf O O O O O O Hf Hf Hf Hf O O Hf O O O Hf Hf O O O Hf O O O Hf Hf Hf O Hf O O O Hf Hf O O Hf O O O O O Hf Ca O O Ca Ca Sc O Sc O Ca Sc O Sc O O O O O", "tags": "010010110101110000001111100001100101110110010101000011100010001111111111211221122212122212112112111122211112121122222122212122222121121112112111111111111111111111", "positions_angstrom": [[6.141, 8.973, 7.524], [10.412, 2.845, 11.882], [9.391, 1.949, 9.284], [10.166, 5.298, 6.478], [0.756, 7.668, 10.086], [6.963, 2.756, 8.636], [8.331, 3.201, 9.406], [9.755, 10.018, 15.115], [1.742, 6.793, 5.706], [4.911, 8.612, 10.467], [8.683, 5.002, 7.084], [8.756, 0.749, 11.386], [8.898, 2.303, 12.038], [2.236, 0.008, 14.154], [5.403, 3.307, 6.678], [3.148, 7.397, 7.882], [1.824, 9.548, 8.207], [3.17, 6.574, 6.478], [3.683, 3.306, 8.656], [4.172, 9.455, 9.273], [6.559, 8.487, 10.435], [8.402, 2.395, 13.561], [8.892, 7.335, 11.272], [3.353, 3.506, 10.192], [4.379, 7.078, 10.396], [0.199, 6.823, 6.228], [8.494, 9.266, 6.8], [4.538, 7.1, 5.749], [6.724, 8.22, 5.228], [3.567, 2.162, 11.066], [2.105, 3.628, 12.863], [7.877, 6.436, 6.862], [0.592, 8.653, 8.794], [1.8, 3.933, 10.304], [10.077, 9.801, 9.277], [9.035, 0.43, 9.771], [0.014, 7.118, 11.454], [3.842, 6.313, 16.061], [7.638, 0.006, 9.038], [7.275, 7.334, 11.417], [2.326, 0.883, 12.796], [3.407, 5.007, 6.729], [8.854, 4.558, 8.657], [0.286, 5.487, 11.701], [5.357, 8.448, 6.167], [5.771, 10.073, 14.023], [4.016, 9.436, 6.509], [8.38, 9.847, 14.304], [8.147, 7.855, 6.018], [7.968, 3.675, 6.398], [6.979, 1.038, 6.691], [7.304, 10.127, 7.511], [3.104, 2.294, 12.654], [5.249, 5.738, 10.143], [4.068, 7.216, 17.471], [4.506, 4.257, 7.645], [0.11, 7.644, 7.63], [5.345, 5.358, 8.558], [6.661, 7.531, 12.88], [3.329, 9.028, 7.957], [9.567, 7.525, 5.25], [6.842, 2.643, 7.026], [8.002, 3.242, 11.007], [0.62, 10.098, 14.233], [4.541, 9.311, 11.852], [6.95, 10.132, 15.098], [4.386, 4.565, 10.85], [2.545, 1.121, 15.326], [6.724, 5.918, 10.752], [0.968, 4.045, 11.684], [0.626, 7.845, 12.712], [10.08, 8.783, 16.099], [10.214, 3.378, 23.674], [3.122, 8.951, 18.354], [6.765, 5.098, 20.014], [10.212, 10.068, 22.149], [4.962, 8.95, 21.861], [5.076, 4.963, 18.216], [4.909, 6.404, 19.572], [4.962, 6.228, 21.662], [4.963, 3.698, 21.852], [6.71, 3.379, 23.671], [1.603, 2.619, 17.967], [8.462, 8.953, 21.856], [4.959, 1.154, 19.471], [6.712, 4.817, 22.142], [10.215, 6.184, 23.614], [10.21, 0.935, 23.626], [5.0, 6.722, 15.029], [1.461, 8.948, 21.857], [8.474, 7.81, 17.995], [3.153, 5.084, 19.961], [1.461, 7.476, 23.246], [3.13, 10.317, 19.955], [3.289, 3.868, 18.325], [8.463, 3.703, 21.86], [8.508, 10.335, 18.118], [9.687, 0.895, 15.925], [6.932, 1.131, 15.722], [6.843, 9.16, 18.218], [4.97, 0.977, 21.665], [8.462, 6.231, 21.659], [3.209, 8.624, 23.676], [6.422, 7.641, 19.423], [1.413, 7.92, 18.022], [10.276, 10.329, 19.984], [8.402, 2.579, 15.665], [1.462, 2.229, 23.25], [6.782, 3.852, 18.288], [4.962, 7.477, 23.248], [3.235, 7.656, 19.851], [6.948, 3.84, 16.134], [10.214, 4.815, 22.142], [3.213, 6.182, 23.618], [1.467, 6.225, 21.66], [10.21, 8.626, 23.673], [3.212, 10.062, 22.148], [10.157, 8.973, 18.348], [6.711, 6.185, 23.617], [6.712, 8.626, 23.674], [8.463, 0.983, 21.665], [1.509, 1.23, 19.606], [1.464, 3.696, 21.856], [8.479, 2.54, 17.873], [3.213, 3.376, 23.673], [3.213, 4.814, 22.143], [8.461, 7.481, 23.244], [4.964, 2.231, 23.247], [3.215, 0.934, 23.617], [8.472, 1.229, 19.551], [1.458, 0.976, 21.668], [2.411, 6.708, 15.404], [6.693, 2.341, 19.673], [6.712, 10.068, 22.15], [10.191, 3.886, 18.303], [3.27, 2.352, 19.796], [8.512, 5.104, 17.994], [8.463, 2.23, 23.251], [4.91, 10.048, 18.087], [10.242, 2.362, 19.682], [6.717, 0.936, 23.625], [10.255, 5.069, 19.994], [6.807, 8.934, 16.171], [1.392, 6.469, 19.535], [8.29, 6.775, 15.929], [4.484, 2.325, 13.44], [4.877, 2.478, 17.84], [1.291, 4.795, 15.367], [4.998, 2.713, 15.572], [8.433, 6.45, 19.575], [1.396, 5.103, 17.981], [0.914, 7.745, 14.651], [10.2, 6.258, 15.005], [5.619, 0.765, 12.162], [1.032, 1.48, 16.487], [10.304, 3.32, 16.17], [4.916, 8.261, 13.69], [1.413, -0.014, 17.9], [6.726, -0.143, 19.968], [3.007, 9.126, 14.29], [3.565, 4.636, 16.258], [10.205, 7.603, 19.816]]}, "run_times": ["melt and quench of 2 cells with the learned potential PET-MAD, 64 runs (162 atoms): 2,606 to 8,072 s each on 4 vCPUs (AMD EPYC, Intel Xeon).", "r²SCAN relaxation, 128 runs (162 atoms): 84 to 991 s each on 16 vCPUs (AMD EPYC, Intel Xeon).", "HSE06 single point, 4 runs (162 atoms): 425 to 813 s each on 16 vCPUs (AMD EPYC, Intel Xeon)."]}